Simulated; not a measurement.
{"title": "BH₃(g) + Cl* → BH₂* + HCl(g), at a surface Ge atom on Cl-covered Ge(111)", "sort": "exchange with a surface group", "process": "epitaxy on Ge from the vapour, or its doping, pretreatment or contamination", "equation": "BH₃(g) + Cl* → BH₂* + HCl(g)", "surface": "Cl-covered Ge(111): unreconstructed. Each dangling bond bears Cl. The site is a surface Ge atom. In the equation, * marks a group on the surface.", "molecules": ["borane"], "series": [{"series": "exchange with a surface group, as the reaction changes (crystal: Ge; face: (111); cover of the other sites: Cl; at a surface Ge atom)", "what_changes": "the reaction", "here": "BH₃(g) + Cl* → BH₂* + HCl(g)"}, {"series": "exchange with a surface group, as the crystal changes (reaction: BH₃(g) + Cl* → BH₂* + HCl(g); face: (111); cover of the other sites: Cl)", "what_changes": "the crystal", "here": "Ge, at a surface Ge atom"}, {"series": "exchange with a surface group, as the face changes (reaction: BH₃(g) + Cl* → BH₂* + HCl(g); crystal: Ge; cover of the other sites: Cl; at a surface Ge atom)", "what_changes": "the face", "here": "(111)"}], "method": {"slab": "The slab has 8 atomic layers, and was built at the bulk's r²SCAN+rVV10 lattice constants. Its lowest two layers are held, as is the underside's ending of H. The top's reconstruction and cover were chosen, and weren't tested against others. For this record DFT relaxed all but the 27 held atoms of the slab's 90 (Ge₇₂H₉Cl₉), in a periodic cell of 12.00 by 12.00 Å at 120° (1.25 nm²) that is 30 Å high.", "dft": "Plane-wave PAW DFT in our DFT code, with a cutoff of 510 eV (around which the plane waves fade out), a 2×2 mesh of k-points shifted from Γ by 0.5 and 0.5 of a step, Gaussian smearing of 0.02 eV and a dipole correction. Each gas is one molecule in a box, at the same cutoff. Structures were converged on r²SCAN+rVV10's own forces, to 0.03 eV/Å unless a doubt says otherwise, by our optimiser, in which a learned potential only chooses the next point. Each energy is then a single point with a search for lower electronic states, magnetic ones included. The values in HSE06-D3(BJ), rev-vdW-DF2 and RPBE are such single points on r²SCAN+rVV10's structures, and not those methods' own minima or saddles. RPBE has no dispersion term, so can put a state that dispersion binds, as it does a large adsorbed molecule, far too high.", "search": "Paths were searched with the potential PET-MAD (PET-MAD-S 1.6, learned from r²SCAN without spin), with D3(BJ) added. From 1 choice of reacting atoms it relaxed 101 poses with the bonds half made, tried to climb from 9 of them to saddles, and drove the bonds from 26 other starts, and found 6 paths, repeats included. One of the lowest paths was then tried in DFT. Each saddle has a negative curvature in DFT, and was followed down on both sides. A lower path, or another reaction altogether, may exist. Any barrier between the gas and the path's start wasn't searched for in DFT.", "clusters": "A value “on a cluster” is the slab's in HSE06-D3(BJ), plus the named method's less HSE06-D3(BJ)'s on H13BCl2Ge5, which is cut from each structure around the reacting atoms, with H on its 10 cut bonds. A gas is its own cluster. Those runs are our DFT code's, all-electron and scalar-relativistic, with the functionals in x2c-TZVPPall with added diffuse functions, and with no counterpoise correction. CCSD(T) is on restricted Hartree–Fock orbitals, with a frozen core and frozen natural orbitals, in x2c-TZVPPall, and MP2 adds the step to x2c-QZVPPall with diffuse functions, without extrapolating. Whatever the cluster leaves out, such as most of a molecule's binding by dispersion, stays the hybrid's. As a test of the cut, the change from r²SCAN+rVV10 to HSE06-D3(BJ) in the barrier differs by 0.05 eV between cluster and slab, or 3% of that value.", "zero_point_terms": "They are harmonic, from the vibrations of 9 atoms at and around the reacting bonds, with all the others held. Each is for r²SCAN+rVV10's own states, and needn't suit a method whose value is between others. ", "warnings": "The optimiser's points go through the program's interface for dynamics, which can warn of a trajectory's energy whenever the search jumps to an unrelated structure. A real change of electronic state at a given structure shows against its single point, and is then listed as a doubt."}, "known_errors": ["This sort of step hasn't been checked against measurements. Where 17 of our saddles' energies from the gas were set against experiments, mostly for small molecules on silicon and metals, r²SCAN+rVV10 was off by 0.38 eV on average (70% of their mean size), and too low in 16. On the same structures the error was 0.30 eV (55%) in rev-vdW-DF2, 0.28 eV (51%) in RPBE.", "In 94 random steps of this kind, a second search with two to four times the tries found a path more than 0.1 eV lower, or one with no barrier, in 6, where barriers averaged 1.0 eV. Six slower ones hadn't ended, and neither search can find a mechanism that wasn't among its routes.", "On our structures, mostly of non-metals, VASP's single points repeated 133 of r²SCAN+rVV10's barriers to 0.008 eV on average (1% of their mean size), and 159 reaction energies to 0.012 eV (1%). A finer k-mesh moved such values by under 0.01 eV on average (under 1%), and by 0.17 eV at most.", "Energies are electronic ones, extrapolated to no smearing, with no zero-point, thermal or entropy terms and no spin–orbit coupling. They hold for this slab and coverage, and the slab's size wasn't varied for this case."], "reacting_bonds": {"site_and_mechanism": "the two bonds swap partners", "bonds_to_form": ["B91–Ge5", "H92–Cl89"], "bonds_to_break": ["B91–H92", "Ge5–Cl89"]}, "outcome": "One saddle was found on the path.", "values": [{"quantity": "barrier", "definition": "The energy of the saddle less that of the path's start.", "eV": {"r²SCAN+rVV10": 1.91, "CCSD(T) on a cluster": 2.3, "HSE06-D3(BJ)": 1.99, "rev-vdW-DF2": 1.7, "RPBE": 1.81, "ωB97M-V on a cluster": 2.31}, "agreement": "The slab's 3 methods with dispersion span 0.29 eV, or 15% of r²SCAN+rVV10's value.", "zero_point_term_to_add_eV": {"r²SCAN+rVV10": -0.13}}, {"quantity": "saddle's energy from the gas", "definition": "The energy of the saddle less that of the reactants apart. It's negative where the saddle lies below the gas's level.", "eV": {"r²SCAN+rVV10": 1.66, "CCSD(T) on a cluster": 2.16, "HSE06-D3(BJ)": 1.72, "rev-vdW-DF2": 1.48, "RPBE": 2.3, "ωB97M-V on a cluster": 2.09}, "agreement": "The slab's 3 methods with dispersion agree on the sign, and span 0.24 eV, or 14% of r²SCAN+rVV10's value. RPBE, without dispersion, has the same sign as r²SCAN+rVV10.", "zero_point_term_to_add_eV": {"r²SCAN+rVV10": 0.01}}, {"quantity": "reverse barrier", "definition": "The energy of the saddle less that of the path's end.", "eV": {"r²SCAN+rVV10": 1.49, "CCSD(T) on a cluster": 1.9, "HSE06-D3(BJ)": 1.59, "rev-vdW-DF2": 1.45, "RPBE": 2.06, "ωB97M-V on a cluster": 1.8}, "agreement": "The slab's 3 methods with dispersion span 0.14 eV, or 9% of r²SCAN+rVV10's value.", "zero_point_term_to_add_eV": {"r²SCAN+rVV10": -0.06}}, {"quantity": "largest rise", "definition": "Each method's own largest rise from one state to a later one, between the reactants and the products, among the states that it calculated. In r²SCAN+rVV10 it's from the path's start to the saddle.", "eV": {"r²SCAN+rVV10": 1.91, "CCSD(T) on a cluster": 2.3, "HSE06-D3(BJ)": 1.99, "rev-vdW-DF2": 1.7, "RPBE": 2.3, "ωB97M-V on a cluster": 2.31}, "agreement": "The slab's 3 methods with dispersion span 0.29 eV, or 15% of r²SCAN+rVV10's value.", "zero_point_term_to_add_eV": {"r²SCAN+rVV10": -0.13}}, {"quantity": "adsorption energy", "definition": "The energy of the path's start less that of the reactants apart. It's negative where the gas binds, before it reacts. Only places near the reacting sites were searched.", "eV": {"r²SCAN+rVV10": -0.25, "CCSD(T) on a cluster": -0.14, "HSE06-D3(BJ)": -0.27, "rev-vdW-DF2": -0.22, "RPBE": 0.49, "ωB97M-V on a cluster": -0.21}, "agreement": "The slab's 3 methods with dispersion agree on the sign, and span 0.05 eV, or 20% of r²SCAN+rVV10's value. RPBE, without dispersion, has the opposite sign to r²SCAN+rVV10.", "zero_point_term_to_add_eV": {"r²SCAN+rVV10": 0.14}}, {"quantity": "reaction energy", "definition": "The energy of the products apart less that of the reactants apart. It's negative where the step releases energy. The surface after was relaxed from this path's end, and may not be in its lowest form.", "eV": {"r²SCAN+rVV10": 0.31, "CCSD(T) on a cluster": 0.39, "HSE06-D3(BJ)": 0.29, "rev-vdW-DF2": 0.17, "RPBE": 0.22, "ωB97M-V on a cluster": 0.43}, "agreement": "The slab's 3 methods with dispersion agree on the sign, and span 0.14 eV, or 45% of r²SCAN+rVV10's value. RPBE, without dispersion, has the same sign as r²SCAN+rVV10.", "zero_point_term_to_add_eV": {"r²SCAN+rVV10": 0.03}}, {"quantity": "reaction energy before anything leaves", "definition": "The energy of the path's end less that of the reactants apart.", "eV": {"r²SCAN+rVV10": 0.17, "CCSD(T) on a cluster": 0.26, "HSE06-D3(BJ)": 0.13, "rev-vdW-DF2": 0.03, "RPBE": 0.25, "ωB97M-V on a cluster": 0.3}, "agreement": "The slab's 3 methods with dispersion agree on the sign, and span 0.14 eV, or 82% of r²SCAN+rVV10's value. RPBE, without dispersion, has the same sign as r²SCAN+rVV10.", "zero_point_term_to_add_eV": {"r²SCAN+rVV10": 0.06}}, {"quantity": "desorption energy of what leaves", "definition": "The energy of the products apart less that of the path's end. It includes the surface's relaxation afterwards, and no barrier to it was searched for.", "eV": {"r²SCAN+rVV10": 0.14, "CCSD(T) on a cluster": 0.13, "HSE06-D3(BJ)": 0.17, "rev-vdW-DF2": 0.14, "RPBE": -0.03, "ωB97M-V on a cluster": 0.13}, "agreement": "The slab's 3 methods with dispersion agree on the sign, and span 0.03 eV, or 21% of r²SCAN+rVV10's value.", "zero_point_term_to_add_eV": {"r²SCAN+rVV10": -0.03}}], "rate_constants": {"about": "log₁₀ of rates in s⁻¹ over one saddle at one site, by harmonic transition-state theory. Each takes its method's energies, and r²SCAN+rVV10's quantum vibrations of the atoms that the zero-point terms cover, with those under 50 cm⁻¹ raised to that. The spread is that of the methods with dispersion. It isn't the whole error, since tunnelling, other paths, anharmonic motion and the other atoms' entropy are left out. None is given where a barrier is too low for the theory, or from a molecule that the method binds by under 3kT. They haven't been checked against measurements, and aren't rates of growth or etching.", "tables": [{"of": "From the gas over the saddle. It's for a free site and an ideal gas at 1 Torr, and holds while adsorbed molecules mostly desorb again. None is given where they would mostly fill the site. ", "rates": [{"celsius": 300, "log10_per_second": {"r²SCAN+rVV10": -12.6, "CCSD(T) on a cluster": -17.0, "HSE06-D3(BJ)": -13.2, "rev-vdW-DF2": -11.0, "RPBE": -18.3, "ωB97M-V on a cluster": -16.5}, "spread_in_decades": 6.0}, {"celsius": 400, "log10_per_second": {"r²SCAN+rVV10": -10.4, "CCSD(T) on a cluster": -14.2, "HSE06-D3(BJ)": -10.9, "rev-vdW-DF2": -9.1, "RPBE": -15.3, "ωB97M-V on a cluster": -13.7}, "spread_in_decades": 5.1}, {"celsius": 500, "log10_per_second": {"r²SCAN+rVV10": -8.8, "CCSD(T) on a cluster": -12.0, "HSE06-D3(BJ)": -9.2, "rev-vdW-DF2": -7.6, "RPBE": -13.0, "ωB97M-V on a cluster": -11.6}, "spread_in_decades": 4.4}]}]}, "notes": ["Where two minima follow each other on the path, the saddle between them wasn't located. They can differ in conformation or in bonding."], "states": {"about": "All of these are r²SCAN+rVV10's, unless a key names another method. An atom's number is its place in the cell, and a bonded neighbour is any atom within about 1.3 times the sum of the covalent radii, which at a saddle can be a mere contact. Energies count from the surface before the step, with any arriving gas far away. An imaginary wavenumber is from DFT's curvature along a direction that the optimiser's model gave, so its size is a lower limit. Stiff vibrations are the harmonic ones above 1300 cm⁻¹, of the atoms around the reacting bonds alone. Bader's charges are left out where their basins were doubtful, and on a slab with covalent bonds between like atoms, where their signs can mislead. Löwdin's are on another scale, and are too positive by the electrons that their orbitals miss, as their mean shows. A slab's gap and edges are those of the whole thin slab at its k-points, surface states and underside included, so they aren't the material's own. Those points omit Γ, so they can overstate even the slab's gap, and serve only to compare states. Where a molecule has no bound empty level, its LUMO is a state of its box. The dipole is the whole cell's, and is positive where its positive end is on top.", "in_order": [{"state": "the surface before the step", "is": "a minimum", "lengths_Å": {"Ge5–Cl89": 2.15}, "bonded_neighbours_Å": {"Ge5": "Cl89 2.15, Ge18 2.44, Ge14 2.44, Ge17 2.44", "Cl89": "Ge5 2.15"}, "loewdin_charges_e": {"Ge5": 0.34, "Cl89": -0.19, "mean of all atoms": 0.03}, "gap_eV": {"r²SCAN+rVV10": 1.17, "HSE06-D3(BJ)": 1.54}, "band_edges_from_the_vacuum_eV": {"r²SCAN+rVV10": {"highest_filled": -6.24, "lowest_empty": -5.07}, "HSE06-D3(BJ)": {"highest_filled": -6.49, "lowest_empty": -4.95}}, "dipole_e_Å": -1.17}, {"state": "the arriving gas", "is": "a molecule of BH₃", "lengths_Å": {"B91–H92": 1.19}, "stiff_vibrations_per_cm": [2560, 2691, 2692], "bonded_neighbours_Å": {"B91": "H93 1.19, H94 1.19, H92 1.19", "H92": "B91 1.19"}, "loewdin_charges_e": {"B91": 0.02, "H92": 0.06, "mean of all atoms": 0.05}, "homo_lumo_gap_eV": {"r²SCAN+rVV10": 6.27, "HSE06-D3(BJ)": 7.17}}, {"state": "the path's start", "is": "a minimum", "energy_eV": -0.25, "lengths_Å": {"B91–Ge5": 3.44, "H92–Cl89": 2.84, "B91–H92": 1.2, "Ge5–Cl89": 2.16}, "stiff_vibrations_per_cm": [2466, 2567, 2648], "bonded_neighbours_Å": {"Ge5": "Cl89 2.16, Ge18 2.43, Ge14 2.43, Ge17 2.45", "Cl89": "Ge5 2.16", "B91": "H94 1.19, H92 1.20, H93 1.21, Cl84 2.09", "H92": "B91 1.20"}, "loewdin_charges_e": {"Ge5": 0.35, "Cl89": -0.16, "B91": -0.31, "H92": 0.02, "mean of all atoms": 0.03}, "gap_eV": {"r²SCAN+rVV10": 1.17, "HSE06-D3(BJ)": 1.54}, "dipole_e_Å": -1.2, "other_bonds_since_the_reactants": "Cl84–B91 formed"}, {"state": "intermediate 1", "is": "a minimum", "energy_eV": -0.25, "lengths_Å": {"B91–Ge5": 3.44, "H92–Cl89": 2.88, "B91–H92": 1.21, "Ge5–Cl89": 2.16}, "other_bonds_since_the_reactants": "Cl84–B91 formed"}, {"state": "the saddle", "is": "a saddle", "energy_eV": 1.66, "lengths_Å": {"B91–Ge5": 2.26, "H92–Cl89": 1.86, "B91–H92": 1.4, "Ge5–Cl89": 2.89}, "angles_deg": {"H92–B91–Ge5": 55, "Cl89–Ge5–B91": 73, "B91–H92–Cl89": 143, "Ge5–Cl89–H92": 39}, "imaginary_wavenumber_per_cm": 824, "stiff_vibrations_per_cm": [1337, 2527, 2698], "bonded_neighbours_Å": {"Ge5": "H92 1.84, B91 2.26, Ge14 2.44, Ge17 2.44, Ge18 2.47", "Cl89": "none", "B91": "H94 1.18, H93 1.21, H92 1.40, Cl84 1.96, Ge5 2.26", "H92": "B91 1.40, Ge5 1.84"}, "loewdin_charges_e": {"Ge5": 0.3, "Cl89": -0.43, "B91": -0.37, "H92": 0.23, "mean of all atoms": 0.03}, "gap_eV": {"r²SCAN+rVV10": 1.14, "HSE06-D3(BJ)": 1.51}, "dipole_e_Å": -1.12, "other_bonds_since_the_reactants": "Cl84–B91 formed"}, {"state": "the path's end", "is": "a minimum", "energy_eV": 0.17, "lengths_Å": {"B91–Ge5": 2.1, "H92–Cl89": 1.28, "B91–H92": 2.59, "Ge5–Cl89": 5.16}, "stiff_vibrations_per_cm": [2568, 2675, 2882], "bonded_neighbours_Å": {"Ge5": "B91 2.10, Ge17 2.43, Ge14 2.45, Ge18 2.47", "Cl89": "H92 1.28", "B91": "H93 1.19, H94 1.19, Cl84 2.07, Ge5 2.10", "H92": "Cl89 1.28"}, "loewdin_charges_e": {"Ge5": 0.18, "Cl89": -0.19, "B91": -0.33, "H92": 0.27, "mean of all atoms": 0.03}, "gap_eV": {"r²SCAN+rVV10": 1.18, "HSE06-D3(BJ)": 1.54}, "dipole_e_Å": -1.27, "other_bonds_since_the_reactants": "Cl84–B91 formed"}, {"state": "the surface after the step", "is": "a minimum", "lengths_Å": {"B91–Ge5": 2.11}, "stiff_vibrations_per_cm": [2600, 2712], "bonded_neighbours_Å": {"Ge5": "B91 2.11, Ge17 2.43, Ge14 2.45, Ge18 2.47", "B91": "H94 1.19, H93 1.19, Ge5 2.11, Cl84 2.13"}, "loewdin_charges_e": {"Ge5": 0.18, "B91": -0.29, "mean of all atoms": 0.03}, "gap_eV": {"r²SCAN+rVV10": 1.19, "HSE06-D3(BJ)": 1.55}, "band_edges_from_the_vacuum_eV": {"r²SCAN+rVV10": {"highest_filled": -6.14, "lowest_empty": -4.95}, "HSE06-D3(BJ)": {"highest_filled": -6.37, "lowest_empty": -4.83}}, "dipole_e_Å": -1.08, "other_bonds_since_the_reactants": "Cl84–B91 formed"}, {"state": "the leaving gas", "is": "a molecule of HCl", "lengths_Å": {"H92–Cl89": 1.28}, "stiff_vibrations_per_cm": [2972], "bonded_neighbours_Å": {"Cl89": "H92 1.28", "H92": "Cl89 1.28"}, "loewdin_charges_e": {"Cl89": -0.19, "H92": 0.28, "mean of all atoms": 0.05}, "homo_lumo_gap_eV": {"r²SCAN+rVV10": 7.77, "HSE06-D3(BJ)": 8.29}}]}, "structures": {"about": "Positions in Å of the reacting groups and the atoms that hold them, with the vacuum along +z. The slab is periodic in its plane, so two bonded atoms may be printed a cell apart. The minima and saddles are r²SCAN+rVV10's.", "the path's start": "Ge5 2.08 5.75 18.15; Ge14 2.00 3.45 17.36; Ge17 0.02 6.92 17.50; Ge18 4.01 6.93 17.28; Cl84 -2.42 5.74 20.23; Cl89 2.60 5.72 20.24; B91 -0.36 5.60 20.58; H92 -0.06 6.73 20.34; H93 -0.09 4.79 19.72; H94 -0.31 5.21 21.70", "the saddle": "Ge5 1.85 5.75 18.22; Ge14 1.98 3.47 17.35; Ge17 0.05 7.00 17.16; Ge18 3.94 6.87 17.54; Cl84 -1.04 5.68 20.12; Cl89 3.79 4.97 20.21; B91 0.89 6.01 20.24; H92 1.96 5.16 19.96; H93 1.16 5.38 21.23; H94 1.11 7.17 20.32", "the path's end": "Ge5 1.88 5.77 18.33; Ge14 1.98 3.53 17.34; Ge17 0.13 6.98 17.16; Ge18 3.91 6.87 17.43; Cl84 -0.96 5.69 20.16; Cl89 3.43 6.76 23.15; B91 1.10 5.78 20.28; H92 2.49 6.69 22.28; H93 1.34 4.77 20.86; H94 1.27 6.85 20.78"}, "run_times": ["relaxations with the learned potential PET-MAD and D3(BJ) (90 atoms): 25 s on 8 vCPUs (AMD EPYC).", "search for the step's paths with the learned potential PET-MAD and D3(BJ) (94 atoms): 3,468 s on 16 vCPUs (AMD EPYC).", "r²SCAN+rVV10 relaxation in our DFT code, with the learned potential PET-MAD choosing the steps, 4 runs (90 to 94 atoms): 90 to 164 s each on 16 vCPUs (AMD EPYC, Intel Xeon).", "r²SCAN+rVV10 single point in our DFT code, with a search for lower electronic states, 8 runs (90 to 94 atoms): 151 to 491 s each on 16 vCPUs (AMD EPYC, Intel Xeon).", "r²SCAN+rVV10 relaxation of a molecule in our DFT code, with the learned potential PET-MAD choosing the steps, 2 runs (2 to 4 atoms): 18 to 30 s each on 8 vCPUs (AMD EPYC, Intel Xeon).", "r²SCAN+rVV10 single point of a molecule in our DFT code, with a search for lower electronic states, 2 runs (2 to 4 atoms): 20 to 41 s each on 8 vCPUs (AMD EPYC, Intel Xeon).", "r²SCAN+rVV10 search for saddles and their ends in our DFT code, with the learned potential PET-MAD choosing the steps (94 atoms): 2,426 s on 16 vCPUs (AMD EPYC).", "rev-vdW-DF2 single point of a molecule in our DFT code, with a search for lower electronic states, 2 runs (2 to 4 atoms): 9 to 21 s each on 8 vCPUs (AMD EPYC, Intel Xeon).", "RPBE single point of a molecule in our DFT code, with a search for lower electronic states, 2 runs (2 to 4 atoms): 6 to 16 s each on 8 vCPUs (AMD EPYC, Intel Xeon).", "HSE06-D3(BJ) single point of a molecule in our DFT code, with a search for lower electronic states, 2 runs (2 to 4 atoms): 12 to 21 s each on 8 vCPUs (AMD EPYC, Intel Xeon).", "rev-vdW-DF2 single point in our DFT code, with a search for lower electronic states (90 atoms): 210 s on 16 vCPUs (Intel Xeon).", "RPBE single point in our DFT code, with a search for lower electronic states (90 atoms): 189 s on 16 vCPUs (Intel Xeon).", "HSE06-D3(BJ) single point in our DFT code, with a search for lower electronic states (90 atoms): 1,581 s on 16 vCPUs (AMD EPYC 9755).", "rev-vdW-DF2 single points on 4 structures in our DFT code, with a search for lower electronic states (94 atoms): 937 s on 16 vCPUs (AMD EPYC).", "RPBE single points on 4 structures in our DFT code, with a search for lower electronic states (94 atoms): 726 s on 16 vCPUs (Intel Xeon).", "HSE06-D3(BJ) single points on 4 structures in our DFT code, with a search for lower electronic states (94 atoms): 128 s on one H100.", "r²SCAN+rVV10 force constants by finite differences in our DFT code, 5 runs (90 to 94 atoms): 599 to 1,519 s each on 16 vCPUs (AMD EPYC, Intel Xeon).", "r²SCAN+rVV10 force constants by finite differences in our DFT code, 2 runs (2 to 4 atoms): 39 to 59 s each on 8 vCPUs (AMD EPYC, Intel Xeon).", "single points of a molecule or a capped cluster in HSE06-D3(BJ), ωB97M-V, r²SCAN+rVV10, in a triple-zeta basis, in our DFT code, 7 runs (2 to 21 atoms): 3 to 107 s each on 8 vCPUs (AMD EPYC, AMD EPYC 9755, Intel Xeon).", "CCSD(T) of a molecule or a capped cluster in a triple-zeta basis, with MP2 in a quadruple-zeta one, in our DFT code, 5 runs (17 to 21 atoms): 65 to 103 s each on 32 vCPUs (AMD EPYC).", "CCSD(T) of a molecule or a capped cluster in a triple-zeta basis, with MP2 in a quadruple-zeta one, in our DFT code, 2 runs (2 to 4 atoms): 4 to 11 s each on 8 vCPUs (AMD EPYC, Intel Xeon)."]}